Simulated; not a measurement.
{"formula": "Co3S4", "space_group": "Fd-3m", "property": "relaxed structure and ground state", "method": {"name": "r²SCAN+D3", "program": "dft", "in_general": "The crystal is relaxed with density functional theory in a plane-wave PAW code, using r²SCAN+D3, with spin. That is r²SCAN, a meta-GGA functional, with the D3(BJ) correction for dispersion forces. DFT starts from a learned potential's guess (PET-MAD or PET-OMat) where that lies near the starting structure, and from the starting structure too where the guess goes far. A few collinear magnetic orders are tried wherever a moment survives, and the relaxation keeps the starting symmetry unless such an order lowers it. All this is at 0 K, for perfectly ordered crystals, without zero-point energy, spin–orbit coupling or a Hubbard U. D3 adds an attraction between pairs of atoms, whose strength goes by their elements and their numbers of neighbours. It is used with Becke–Johnson damping and without its three-body term. D4 has one, but its pair terms differ too, since they depend on charges and have other fitted numbers. In the binding between layers, chains or molecules, that difference outweighed the triples in about half of 38 crystals that we compared. For some elements the pairs' strength can change abruptly with the number of neighbours, which put steps of up to 75 meV per atom in the energies of their measured crystals as we scaled the cells. Such steps turned up with Cr, Mn, Fe, Co, Ni, Ge, Mo, Tc, Ru, Pd, In, Sn, W, Re, Tl and Pb, though seldom with some of them."}, "notes": ["The dispersion term of r²SCAN+D3 can change abruptly with an atom's number of neighbours. As we scaled measured crystals' cells, this put steps of up to 15 meV per atom in the energies of some with Co. We didn't check this crystal or its elements' references for such a step. One could make its cell and energy wrong."], "structure": {"origin_choice": 2, "cell": {"a": 9.391}, "sites": [["Co", "8a", 0.125, 0.125, 0.125], ["Co", "16d", 0.5, 0.5, 0.5], ["S", "32e", 0.2614, 0.2614, 0.2614]], "relaxed_in": "r²SCAN+D3", "starting_structure": "a measured one from the Crystallography Open Database", "before_relaxation": {"space_group": "Fd-3m", "origin_choice": 2, "cell": {"a": 9.401}, "sites": [["Co", "8a", 0.125, 0.125, 0.125], ["Co", "16d", 0.5, 0.5, 0.5], ["S", "32e", 0.26, 0.26, 0.26]]}}, "values": {"volume_Å3_per_atom": 14.79, "density_g_per_cm3": 4.89, "formation_energy_eV_per_atom": -0.57, "band_gap_eV": 0.42, "least_direct_gap_eV": 0.56, "magnetic_order": "antiferromagnetic", "net_spin_moment_μB_per_formula_unit": 0.0, "largest_atomic_spin_moment_μB": 1.94}, "measured": ["Measured at an unlisted temperature: a = 9.401 Å (Lundqvist and Westgren, Zeitschrift für anorganische und allgemeine Chemie, 1938; COD 1011005). Cells that old were often given in kX units, and so may be 0.2% too short. The relaxed volume is 0.3% smaller. In the measured cell, the relaxed fractional coordinates put every atom within 0.03 Å of its measured place."], "notes_on_the_results": {"notes": ["Relaxed Co₃S₄: space group Fd-3m, 14 atoms in the primitive cell, 14.79 Å³ per atom, 4.89 g/cm³", "Neighbours: Co1 has 4 S at 2.22 Å [CoS₄ tetrahedron]. Co2 has 6 S at 2.25 Å [CoS₆ octahedron, angles 84 to 96°]. S has 4 Co (1 at 2.22 and 3 at 2.25 Å). The shortest Co–Co distance is 3.32 Å.", "Formation energy: −0.570 eV per atom, from ferromagnetic fcc Co (space group Fm-3m; r²SCAN+D3 puts this form 24 meV per atom lower than hcp Co) and orthorhombic S₈ (space group Fddd).", "Magnetism: antiferromagnetic, with no net moment. Spins are opposed in all of the Co1–Co1 pairs at 4.07 Å. The spins form alternating (100) layers, 2.3 Å apart. The moments within atomic spheres, whose radii are about 0.4 of each atom's shortest bond and so grow with it, are Co1 ±1.94 μB.", "This is the lowest state found from 16 collinear starts. On the structure relaxed from parallel spins, rougher runs with fewer k-points give the states these energies in meV per magnetic atom, by the share of Co1–Co1 pairs that are opposed: this order (all at 4.08 Å), −136; half at 4.08 Å, −87; parallel, 0; no moments, +652. With each relaxed and with the full k-points, this state lies 145 meV per magnetic atom below parallel spins. In the list, the states at 0 and +652 are metals. The atoms that count as magnetic here are 1/3 of the Co.", "Band gap (r²SCAN+D3): 0.42 eV, indirect, from L to a point near k = (1, 0.09, 0.08). The least direct gap is 0.56 eV, at W. Here k is in the reciprocal axes of the conventional cell."]}, "run_times": {"this_calculation": ["r²SCAN+D3 single point, 15 runs (14 atoms): from 5 s (6×6×6 k-mesh, light settings) to 24 s (5×5×5 k-mesh, spin-polarised, light settings) on 4 vCPUs, summing to 3.5 min.", "r²SCAN+D3 single point, 5 runs (spin-polarised, light settings): from 7 s (14 atoms, 6×6×6 k-mesh) to 26 s (28 atoms, 108 k-points) on 16 vCPUs (AMD EPYC), summing to 73 s.", "r²SCAN+D3 relaxation, 3 runs (14 atoms): from 6 s (5×5×5 k-mesh, spin-polarised, 5 steps) to 15 s (6×6×6 k-mesh, 5 steps) on 16 vCPUs (AMD EPYC), summing to 29 s.", "r²SCAN+D3 single point with band energies (14 atoms, 6×6×6 k-mesh, bands at 29 k-points, spin-polarised): 15 s on 16 vCPUs (AMD EPYC).", "r²SCAN+D3 single point with band energies, 2 runs (14 atoms, 6×6×6 k-mesh, spin-polarised): 14 s (bands at 15 k-points) and 26 s (bands at 10 k-points) on 4 vCPUs.", "s-dftd3, D3 dispersion energies at several volumes (14 atoms): 2 s on 4 vCPUs (AMD EPYC).", "Together these used 48 vCPU-minutes."]}}